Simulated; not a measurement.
{"formula": "Sr5As3H", "space_group": "P6_3/mcm", "property": "infrared spectrum", "method": {"name": "r²SCAN+rVV10, from the harmonic vibrations at Γ and the Born charges, with the response to a field in r²SCAN", "program": "dft", "known_error": "In our tests of r²SCAN on 200 measured infrared and Raman lines of 41 crystals, half of the frequencies were within 1.6% and nine in ten within 7%, soft ones worst, but no intensity was compared with a measurement."}, "notes": ["Only a few kinds of bond are examined in naming a mode's motion, so it may also stretch others.", "The lines are at their harmonic, transverse frequencies. Stability away from Γ wasn't calculated. Intensities are areas, averaged over directions and for a mole of the formula as it's written. A relative one has the largest as 100, and is null where symmetry forbids the line. Brackets give the direction of the field that is absorbed. Only the main shares of the kinetic energy are given."], "caution": "Some of these results are doubtful; see the notes after them.", "values": {"infrared_active_lines": 8, "strongest_line_cm-1": 625, "its_intensity_km_per_mol": 3398, "total_intensity_km_per_mol": 7047, "highest_polar_longitudinal_frequency_cm-1": 663, "lines": [{"frequency_cm-1": 12, "symmetry": "E1g", "relative_intensity": null, "raman_active": true, "kinetic_energy": "Sr 93%"}, {"frequency_cm-1": 38, "symmetry": "A2u (∥ c)", "relative_intensity": 7, "raman_active": false, "kinetic_energy": "Sr 68%, As 32%"}, {"frequency_cm-1": 59, "symmetry": "E2u", "relative_intensity": null, "raman_active": false, "kinetic_energy": "Sr 75%, As 25%"}, {"frequency_cm-1": 76, "symmetry": "E2g", "relative_intensity": null, "raman_active": true, "kinetic_energy": "Sr 97%"}, {"frequency_cm-1": 88, "symmetry": "E2u", "relative_intensity": null, "raman_active": false, "kinetic_energy": "As 72%, Sr 28%"}, {"frequency_cm-1": 92, "symmetry": "B1g", "relative_intensity": null, "raman_active": false, "kinetic_energy": "Sr 100%"}, {"frequency_cm-1": 92, "symmetry": "E1g", "relative_intensity": null, "raman_active": true, "kinetic_energy": "Sr 82%, As 18%"}, {"frequency_cm-1": 94, "symmetry": "B1u", "relative_intensity": null, "raman_active": false, "kinetic_energy": "Sr 75%, As 25%"}, {"frequency_cm-1": 94, "symmetry": "E2g", "relative_intensity": null, "raman_active": true, "kinetic_energy": "Sr 70%, As 30%"}, {"frequency_cm-1": 100, "symmetry": "B2g", "relative_intensity": null, "raman_active": false, "kinetic_energy": "Sr 79%, As 21%"}, {"frequency_cm-1": 101, "symmetry": "A2g", "relative_intensity": null, "raman_active": false, "kinetic_energy": "Sr 52%, As 48%"}, {"frequency_cm-1": 105, "symmetry": "E2u", "relative_intensity": null, "raman_active": false, "kinetic_energy": "Sr 97%"}, {"frequency_cm-1": 111, "symmetry": "E1u (⊥ c)", "relative_intensity": 2, "raman_active": false, "kinetic_energy": "Sr 95%"}, {"frequency_cm-1": 113, "symmetry": "A2u (∥ c)", "relative_intensity": 9, "raman_active": false, "kinetic_energy": "Sr 66%, As 34%", "motion": "stretches Sr–As"}, {"frequency_cm-1": 122, "symmetry": "E1g", "relative_intensity": null, "raman_active": true, "kinetic_energy": "As 75%, Sr 25%", "motion": "stretches Sr–As"}, {"frequency_cm-1": 130, "symmetry": "E1u (⊥ c)", "relative_intensity": 18, "raman_active": false, "kinetic_energy": "Sr 73%, As 27%", "motion": "stretches Sr–As"}, {"frequency_cm-1": 132, "symmetry": "B2g", "relative_intensity": null, "raman_active": false, "kinetic_energy": "As 79%, Sr 21%"}, {"frequency_cm-1": 133, "symmetry": "B2u", "relative_intensity": null, "raman_active": false, "kinetic_energy": "Sr 75%, As 25%"}, {"frequency_cm-1": 140, "symmetry": "A1g", "relative_intensity": null, "raman_active": true, "kinetic_energy": "Sr 74%, As 26%"}, {"frequency_cm-1": 144, "symmetry": "A2g", "relative_intensity": null, "raman_active": false, "kinetic_energy": "Sr 69%, As 31%"}, {"frequency_cm-1": 145, "symmetry": "E2g", "relative_intensity": null, "raman_active": true, "kinetic_energy": "As 61%, Sr 39%", "motion": "stretches Sr–As"}, {"frequency_cm-1": 147, "symmetry": "B1u", "relative_intensity": null, "raman_active": false, "kinetic_energy": "As 68%, Sr 32%", "motion": "stretches Sr–As"}, {"frequency_cm-1": 148, "symmetry": "E2g", "relative_intensity": null, "raman_active": true, "kinetic_energy": "As 71%, Sr 29%", "motion": "stretches Sr–As"}, {"frequency_cm-1": 149, "symmetry": "E1u (⊥ c)", "relative_intensity": 4, "raman_active": false, "kinetic_energy": "As 93%", "motion": "stretches Sr–As"}, {"frequency_cm-1": 160, "symmetry": "A1g", "relative_intensity": null, "raman_active": true, "kinetic_energy": "As 74%, Sr 26%", "motion": "stretches Sr–As"}, {"frequency_cm-1": 172, "symmetry": "B2u", "relative_intensity": null, "raman_active": false, "kinetic_energy": "As 75%, Sr 25%", "motion": "stretches Sr–As"}, {"frequency_cm-1": 175, "symmetry": "E1u (⊥ c)", "relative_intensity": 22, "raman_active": false, "kinetic_energy": "Sr 59%, As 41%", "motion": "stretches Sr–As"}, {"frequency_cm-1": 178, "symmetry": "A2g", "relative_intensity": null, "raman_active": false, "kinetic_energy": "Sr 79%, As 21%", "motion": "stretches Sr–As"}, {"frequency_cm-1": 179, "symmetry": "B1u", "relative_intensity": null, "raman_active": false, "kinetic_energy": "Sr 93%", "motion": "stretches Sr–As"}, {"frequency_cm-1": 187, "symmetry": "E2g", "relative_intensity": null, "raman_active": true, "kinetic_energy": "Sr 65%, As 35%", "motion": "stretches Sr–As"}, {"frequency_cm-1": 418, "symmetry": "A2u (∥ c)", "relative_intensity": 46, "raman_active": false, "kinetic_energy": "H 100%"}, {"frequency_cm-1": 604, "symmetry": "E2u", "relative_intensity": null, "raman_active": false, "kinetic_energy": "H 100%"}, {"frequency_cm-1": 625, "symmetry": "E1u (⊥ c)", "relative_intensity": 100, "raman_active": false, "kinetic_energy": "H 99%"}, {"frequency_cm-1": 636, "symmetry": "B1u", "relative_intensity": null, "raman_active": false, "kinetic_energy": "H 99%"}]}, "structure": {"cell": {"a": 8.932, "c": 7.053}, "sites": [["Sr", "4d", "1/3", "2/3", 0], ["Sr", "6g", 0.249, 0, 0.25], ["As", "6g", 0.6083, 0, 0.25], ["H", "2b", 0, 0, 0]], "relaxed_in": "r²SCAN+rVV10", "starting_structure": "a measured one from the Crystallography Open Database"}, "ground_state": {"method": "r²SCAN+rVV10", "program": "dft", "energy_above_hull_meV_per_atom": 0, "magnetic_order": "none"}, "notes_on_the_results": {"notes": ["By symmetry, the optical modes are 2A1g + 3E1g + 5E2g, seen in Raman spectra alone; 3A2u + 5E1u, seen in infrared spectra alone; and 3A2g + B1g + 4B1u + 2B2g + 2B2u + 4E2u, seen in neither.", "The Born charges, as means over directions and each element's atoms, are 2.18 for Sr, −3.20 for As and −1.32 for H.", "The lowest vibration at Γ, at 12 cm⁻¹, is too near zero to tell whether the crystal would distort.", "The remaining notes are on the crystal's structure and ground state.", "At its size, the gap in r²SCAN+rVV10 is typically 20 to 40% too narrow, by our tests, and can be under half the real one."]}, "run_times": {"this_property": ["r²SCAN+rVV10 finite-difference Γ-point phonons with their ground state, 2 runs (18 atoms): 99 s (80 k-points) and 6.6 min (252 k-points) on 16 vCPUs (AMD EPYC).", "r²SCAN DFPT permittivity and Born charges with their ground state (18 atoms, 80 k-points, further k-points of its own for the field's response): 72 s on 16 vCPUs (AMD EPYC).", "Together these used 2.5 vCPU-hours."]}}